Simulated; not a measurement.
{"formula": "Pd6Cu5Zn", "space_group": "Cmmm", "property": "relaxed structure and formation energy", "method": {"name": "r²SCAN", "program": "dft", "known_error": "On alloys and other crystals with few anions or none in our tests, it missed measured formation enthalpies by 0.05 eV per atom and volumes by 1.5% on average. Its competing phases and elements may have used any of our builds. Put on one zero, their energies agreed within 0.13 meV per atom in nine of ten, but about one magnetic run in fifty ended in another state."}, "notes": ["A learned potential took the relaxation's first steps, and DFT finished it. No distortion of lower symmetry was looked for, except any that an order of spins or orbitals brings, so the crystal may be unstable against one.", "The hull is built from a list of measured and predicted phases of these elements, in the same method. Most of those were relaxed by a learned potential and then loosely by DFT, which in a few left the potential's cell as it was.", "In our tests the cohesive energies of 22 transition metals missed by 0.4 eV per atom on average, and a compound carries its elements' errors in proportion.", "The states at the Fermi level are averaged over about 0.1 eV.", "A label such as Pd1 counts that element's sites, in the structure's order.", "The formation energy is relative to fcc Pd (ferromagnetic in r²SCAN, unlike the real metal; the moments lower that metal by about 10 meV per Pd atom), fcc Cu and hcp Zn.", "Our list of phases has no other structure of this formula, so none was compared."], "structure": {"cell": {"a": 4.223, "b": 12.67, "c": 5.972}, "sites": [["Pd", "4k", 0, 0, 0.2508], ["Pd", "8n", 0, 0.3335, 0.2495], ["Cu", "2b", 0.5, 0, 0], ["Cu", "4i", 0, 0.1663, 0], ["Cu", "4j", 0, 0.1685, 0.5], ["Zn", "2c", 0.5, 0, 0.5]], "relaxed_in": "r²SCAN", "before_relaxation": {"source": "a calculated one from the Open Quantum Materials Database", "space_group": "Cmmm", "cell": {"a": 4.273, "b": 12.818, "c": 6.044}, "sites": [["Pd", "4k", 0, 0, 0.2509], ["Pd", "8n", 0, 0.3335, 0.2493], ["Cu", "2b", 0.5, 0, 0], ["Cu", "4i", 0, 0.1663, 0], ["Cu", "4j", 0, 0.1686, 0.5], ["Zn", "2c", 0.5, 0, 0.5]]}}, "values": {"formation_energy_eV_per_atom": -0.237, "energy_above_hull_meV_per_atom": 0, "cohesive_energy_eV_per_atom": 4.03, "band_gap_eV": 0.0, "states_at_fermi_level_per_eV_per_atom": 0.24, "unenhanced_sommerfeld_coefficient_mJ_per_K2_per_mol_of_atoms": 0.56, "density_g_per_cm3": 10.62, "volume_Å3_per_atom": 13.32, "magnetic_order": "none", "dimensions_of_bonding": 3, "is_polar": false, "nearest_neighbours_Å": {"Pd–Cu": 2.57, "Pd–Zn": 2.58}, "neighbours": {"Pd1": "2 Zn at 2.58 Å, 6 Cu (4 at 2.59 and 2 at 2.60 Å) and 6 Pd (5 at 2.98 and 1 at 3.00 Å)", "Pd2": "7 Cu (1 at 2.57, 3 at 2.58 and 3 at 2.59 Å), 1 Zn at 2.59 Å and 6 Pd (3 at 2.98 and 3 at 2.99 Å)", "Cu1": "8 Pd (4 at 2.58 and 4 at 2.59 Å), 4 Cu at 2.98 Å and 2 Zn at 2.99 Å", "Cu2": "8 Pd (4 at 2.58 and 4 at 2.59 Å) and 6 Cu (2 at 2.98 and 4 at 2.99 Å)", "Cu3": "8 Pd (2 at 2.57, 4 at 2.59 and 2 at 2.60 Å), 4 Cu (2 at 2.95 and 2 at 2.99 Å) and 2 Zn at 3.00 Å", "Zn": "8 Pd (4 at 2.58 and 4 at 2.59 Å) and 6 Cu (2 at 2.99 and 4 at 3.00 Å)"}, "lowest_mixture_of_other_formulas": [{"formula": "Pd4Cu3Zn", "space_group": "I4/mmm", "share_of_atoms": 0.667, "formation_energy_eV_per_atom": -0.286, "structure_is_from": "Alexandria"}, {"formula": "PdCu", "space_group": "Pm-3m", "share_of_atoms": 0.333, "formation_energy_eV_per_atom": -0.124, "structure_is_from": "the Materials Project"}], "energy_above_that_mixture_meV_per_atom": -5}, "notes_on_the_results": {"notes": ["The relaxed crystal is itself among the listed phases, one from OQMD.", "No lower state came from starting with parallel spins."]}, "run_times": {"relaxation_and_ground_state": ["The learned potential PET-MAD, first guess at the structure, which DFT may not use (12 atoms): 12 s on 4 vCPUs (AMD EPYC).", "r²SCAN single point, 5 runs (12 atoms): from 13 s (192 k-points, light settings) to 39 s (192 k-points, spin-polarised, light settings) on 4 vCPUs (AMD EPYC), summing to 2.0 min.", "r²SCAN relaxation (12 atoms, 270 k-points, 4 steps): 12 s on 16 vCPUs (AMD EPYC).", "r²SCAN single point with band energies (12 atoms, 270 k-points, bands at 244 k-points): 21 s on 16 vCPUs (AMD EPYC).", "Together these used 18 vCPU-minutes."]}}